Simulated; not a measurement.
{"formula": "RbC4O2N2H3S", "space_group": "C2/m", "property": "elastic stiffness", "method": {"name": "r²SCAN, from the stresses under strains of about 1% with the atoms relaxed, at 0 K", "program": "dft", "known_error": "In our tests of r²SCAN on semiconductors and insulators without moments, the bulk modulus was typically 6% from the measured one (167 crystals), and the shear modulus 4%, mostly too high (57)."}, "notes": ["The constants are the independent ones, in Voigt's notation, with x along a and y in the plane of a and b.", "The first three moduli are a polycrystal's, as Hill's means of Reuss's and Voigt's bounds, and they give the sound speeds and the Debye temperature. The hydrostatic bulk modulus is a single crystal's, in the limit of zero pressure. The minimum conductivity is Cahill's estimate of what vibrations alone would carry in the same solid fully disordered, at high temperature, and isn't the crystal's.", "Cahill's estimate counts every atom, as if the stiff vibrations within a molecule carried heat like the rest, so it may be far too high.", "An elastically stable crystal can still have unstable vibrations.", "The remaining notes are on the crystal's structure and ground state.", "The gap in r²SCAN is typically 20 to 30% too narrow, by our tests."], "caution": "Some of these results are doubtful; see the notes after them.", "structure": {"cell": {"a": 7.691, "b": 11.765, "c": 7.581, "beta": 100.38}, "sites": [["Rb", "4g", 0, 0.2501, 0], ["C", "4i", 0.1763, 0, 0.7187], ["C", "4i", 0.2737, 0, 0.3825], ["C", "8j", 0.2075, 0.1032, 0.6396], ["O", "8j", 0.197, 0.2003, 0.7077], ["N", "8j", 0.2447, 0.4025, 0.5295], ["H", "4i", 0.1381, 0, 0.8487], ["H", "8j", 0.2258, 0.3268, 0.5931], ["S", "4i", 0.3151, 0, 0.1709]], "relaxed_in": "r²SCAN", "starting_structure": "a measured one from the Crystallography Open Database"}, "values": {"bulk_modulus_GPa": 18.4, "shear_modulus_GPa": 6.9, "young_modulus_GPa": 18.4, "poisson_ratio": 0.33, "elastically_stable": true, "elastic_constants_GPa": {"C11": 20.0, "C12": 5.5, "C13": 12.0, "C22": 85.7, "C23": 14.1, "C33": 36.0, "C44": 8.3, "C55": 7.8, "C66": 3.6, "C15": -2.6, "C25": -5.1, "C35": -9.4, "C46": -4.8}, "density_g_per_cm3": 2.25, "hydrostatic_bulk_modulus_GPa": 14.0, "bulk_modulus_bounds_GPa": [14.0, 22.8], "shear_modulus_bounds_GPa": [2.5, 11.3], "universal_anisotropy_index": 18, "bulk_over_shear_modulus": 2.67, "young_moduli_along_x_y_z_GPa": [15.9, 79.7, 20.1], "linear_compressibilities_along_x_y_z_per_TPa": [39.7, 8.02, 23.7], "longitudinal_sound_speed_km_per_s": 3.5, "transverse_sound_speed_km_per_s": 1.75, "mean_sound_speed_km_per_s": 1.96, "debye_temperature_K": 249, "minimum_lattice_thermal_conductivity_W_per_m_K": 0.71}, "ground_state": {"method": "r²SCAN", "program": "dft", "energy_above_hull_meV_per_atom": 78, "magnetic_order": "none"}, "notes_on_the_results": {"notes": ["The crystal is so anisotropic that its polycrystal's moduli are only a rough guide.", "Its softest strain costs so little that a small error could make it unstable, so the shear modulus, and all that follows from that, is rough."]}, "run_times": {"this_property": ["r²SCAN relaxation in a fixed cell for the elastic constants, 9 runs (26 atoms, 60 k-points): from 13 s (4 steps) to 28 s (7 steps) on 16 vCPUs (AMD EPYC), summing to 3.1 min."]}}